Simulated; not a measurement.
{"formula": "K2TcBr4Cl2", "space_group": "C2/m", "property": "magnetocrystalline anisotropy and orbital moments", "method": {"name": "r²SCAN with spin–orbit coupling, in the projected form, by second variation", "program": "dft", "known_error": "On insulators with first-row d³ or high-spin d⁵ ions in our tests, it missed the measured anisotropy by up to 0.35 meV per magnetic atom. On eight of those in the DFT code, second variation missed by up to 0.13 meV, which was half of that crystal's measured value, and gave the wrong sign for one with a tiny anisotropy. r²SCAN has no unique form for spins that can tilt. On 60 random magnets with small cells, in the DFT code but with older PAW data and coarser k-meshes, the spin–orbit part in its multicollinear form, which we trust less, differed from the projected form's by a median of 21%, and had the other sign for 6. In the projected form, second variation came within 10% of self-consistent runs for 56 of the 58 of those that had both."}, "notes": ["In the calculated order, spins are opposed in half of the Tc–Tc pairs at 7.05 Å and in half at 7.09 Å. The real crystal's pattern can be another.", "With 4d and 5d ions we have set three insulators against measurements, whose sizes are uncertain by a factor of two or three. For SrRu₂O₆ and NaOsO₃ r²SCAN gave the measured easy axis, but a smaller size, by up to about five times, or fifteen with canting left out. For (NH₄)₂ReF₆, with rubidium standing in for its ammonium, it gave about twice the size that a powder's susceptibility suggests, and the other sign.", "The anisotropy is for 0 K, and includes the dipolar energy. We haven't tested the orbital moments against measurements.", "The remaining notes are on the crystal's structure and ground state.", "Without a U, the gap in r²SCAN+rVV10 of a compound with moments on an open d shell can be several times too narrow.", "r²SCAN+rVV10 can choose the wrong magnetic order, or give one to a crystal that really has none."], "values": {"anisotropy_constant_MJ_per_m3": 0.6, "anisotropy_energy_meV_per_magnetic_atom": 0.97, "easy_axis": "[0.84 0 1]", "hard_axis": "[−0.13 −0.05 1]", "direction_is_clear_of_the_known_error": true, "orbital_moments_μB": {"spins along [0.84 0 1]": {"Tc": 0.037, "Br": 0.002, "Cl": 0.0}, "spins along [0 1 0.04]": {"Tc": 0.0, "Br": 0.004, "Cl": 0.005}}}, "structure": {"cell": {"a": 12.1, "b": 7.221, "c": 7.375, "beta": 127.06}, "sites": [["K", "4i", 0.2485, 0, 0.7266], ["Tc", "2a", 0, 0, 0], ["Br", "8j", 0.0285, 0.2453, 0.788], ["Cl", "4i", 0.2408, 0, 0.2889]], "relaxed_in": "r²SCAN+rVV10", "starting_structure": "a calculated one from the Alexandria database"}, "ground_state": {"method": "r²SCAN+rVV10", "program": "dft", "energy_above_hull_meV_per_atom": 2, "magnetic_order": "antiferromagnetic"}, "notes_on_the_results": {"notes": ["Spin–orbit coupling is added to the collinear state by second variation. In r²SCAN the spin moments within atomic spheres are Tc ±2.07, Cl ±0.05 μB. Without spin–orbit coupling, and on a rough k-mesh, the gap is about 1.9 eV.", "The easiest direction is [0.84 0 1]. Spins along [0 1 0.04] cost 0.97 meV per magnetic atom more, and along [−0.13 −0.05 1], the hardest, 1.12. The barrier between the first two is K = 0.60 MJ/m³. The order has less symmetry than the crystal, and this is for the domain whose spins are reversed by the shortest step along [1 −1 0] and kept by that along [110].", "In meV per magnetic atom, the energy along [0 1 0.04] less that along [0.84 0 1] is made of +0.96 from spin–orbit coupling in second variation and +0.01 from the dipolar fields between the atoms (without a sample's shape). Half the change in each element's spin–orbit energy is K +0.00, Tc +0.11, Br +0.99, Cl −0.20. That splits what two elements cause together equally between them, and would add up to the first part if second order were exact.", "Orbital moments are means over a site's atoms, projected on orthogonalised (Löwdin) atomic orbitals, in second variation, and positive where parallel to the atom's spin.", "The dipolar part is summed over the spin density of the run without spin–orbit coupling. It leaves out each atom's field on itself, taking an atom to be all the points that lie nearest to it. With touching spheres as the atoms, it would be +0.00 meV per magnetic atom, in place of +0.01.", "In its projected form, r²SCAN sees the spin density only along the direction that is being tested, so a tilt of the spins away from that direction has no exchange field.", "The finest k-mesh has 192 points, with a smearing of 0.05 eV. The directions are compared by their free energies at that smearing. The PAW data and the cutoff, of 528 eV, are the defaults of the DFT code."]}, "run_times": {"this_property": ["r²SCAN single point (18 atoms, 24 k-points, spin-polarised): 62 s on 4 vCPUs (Intel Xeon).", "NumPy and SciPy, dipolar sum over the spin density: 44 s on 4 vCPUs (Intel Xeon).", "r²SCAN single point with force-theorem magnetic anisotropy, continued from the converged state, 2 runs (18 atoms, 24 k-points, spin-polarised): 2.6 min and 8.0 min (192-point k-mesh for the non-self-consistent bands) on 4 vCPUs (Intel Xeon).", "Together these used 49 vCPU-minutes."]}}